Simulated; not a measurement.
{"formula": "RbCu2VS4", "space_group": "Ama2", "property": "a U for most anions' p and metals' d shells, and the gap", "method": {"name": "ACBN0, starting from the crystal as relaxed in r²SCAN", "program": "Octopus 16.4; Quantum ESPRESSO 7.5", "run_in": "PBEsol+U by ACBN0", "as_run": ["Octopus calculated a U, less its J, for each shell below, from its own orbitals and occupations by ACBN0, self-consistently in PBEsol, without spin or spin–orbit coupling and with no atom moved."], "by_quantity": ["band gap: PBEsol with ACBN0's U's"], "in_general": "ACBN0 gives most anions' p shells and most metals' filled or filling d shells a U, from their Hartree–Fock energy, self-consistently in PBEsol without spin–orbit coupling. Its orbitals aren't orthogonalised, which can change gaps by 1 eV. A magnet starts from its ground state's order, and its orbitals' states aren't searched. On 67 crystals, four magnetic, our tests missed measured gaps by 0.5 eV on average, and by up to 2.4. Octopus calculates the U's and the bands, and Quantum ESPRESSO checks the gap with the same U's. Our own scripts read the gaps from them."}, "notes": ["Octopus calculated a U, less its J, for each shell below, from its own orbitals and occupations by ACBN0, self-consistently in PBEsol, without spin or spin–orbit coupling and with no atom moved.", "The band edges were sought on the k-mesh, and at the ground state's own edges and nearest valleys."], "values": {"band_gap_by_ACBN0_in_eV": 1.24, "mean_U_of_the_most_electronegative_anion's_p_shell_by_ACBN0_in_eV": 1.8}, "structure": {"cell": {"a": 7.404, "b": 18.397, "c": 5.391}, "sites": [["Rb", "4b", 0.25, 0.1826, 0], ["Cu", "4a", 0, 0, 0.2629], ["Cu", "4b", 0.25, 0.396, 0.2464], ["V", "4b", 0.25, 0.3934, 0.7468], ["S", "4b", 0.25, 0.2991, 0.5096], ["S", "4b", 0.25, 0.4927, 0.5137], ["S", "8c", 0.0095, 0.3942, 0.9814]], "relaxed_in": "r²SCAN", "starting_structure": "a measured one from the Crystallography Open Database"}, "notes_on_the_results": {"notes": ["Hubbard U: Cu1 3d 5.39, Cu2 3d 5.20, V 3d 0.43, S1 3p 1.59, S2 3p 2.19 and S3 3p 1.70 eV. No other shell gets one. A state counts towards a U by its share on that shell, so the U is smaller, often by half, where the shell's band mixes with another.", "Band gap: those U's give 1.24 eV (Quantum ESPRESSO, which checks it, gives 1.26 eV). It is indirect, and the least direct one is 1.38 eV. In plain PBEsol, on the same structure, the gap is 1.09 eV."]}, "run_times": {"this_calculation": ["Octopus, PBEsol ACBN0 self-consistent DFT+U ground state with a second run without U (16 atoms, 16 k-points, 32×56×44 real-space grid): 35 min on 16 vCPUs (AMD EPYC)."]}}